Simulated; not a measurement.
{"material": "amorphous Ta₂O₅", "defect": "P in place of Ta", "method": "These results are calculated by density functional theory, in the hybrid HSE06 unless a key names another functional. The film is modelled by 6 periodic cells, with no surface, which were chosen from 8 for a low energy and a wide gap. First the learned potential PET-MAD-S 1.6 quenched them from the melt at about 70 K/ps, with springs to keep hot anions from pairing. r²SCAN then aged each by keeping whichever of over 100 local disturbances lowered it, and r²SCAN+rVV10 relaxed it to zero stress. Plain r²SCAN then relaxed its atoms once more. Each site is a random Ta atom of a cell. The film only relaxes about the defect, and isn't melted or annealed with it, so an impurity that was there during growth may be bonded otherwise. Our plane-wave PAW DFT code relaxed each charge at fixed volume and spin, first in r²SCAN (500 eV) from distorted starts and from the neighbouring charges' structures, and then in HSE06 (450 eV) from the best of those, at Γ. Spin–orbit coupling and zero-point motion are left out. Charged cells have Kumagai and Oba's correction, and vertical levels that of Gake et al., both in our own code, with the film's dielectric constants from perturbation theory in r²SCAN, at Γ in one to three of its cells.", "known_error": "In our tests, mostly on vacancies, H and main-group guests in oxides and nitrides, a site's thermodynamic level in HSE06 moved by 0.05 eV in VASP at the same structures (root mean square), by 0.2 in a cell four times as large, and by 0.2 with 60% more starts, which moved a mean of six sites by 0.1. Most hardly moved, and a few by 1 eV or more. Those starts moved HSE06's vertical levels by 0.4 eV, and formation energies in both HSE06 and r²SCAN by 0.2, apart from two sites in Si₃N₄. Where we compared them, HSE06's gaps of such cells lay from about 1.5 eV under measured ones (SiO₂ and AlN) to about 1 over (Nb₂O₅), so whether a level near an edge is in a real film's gap isn't settled.", "check_against_measurements": "In HSE06, eleven vertical levels in amorphous oxides were 0.9 eV from measured absorption, photoemission and detrapping energies (root mean square), which misses our bar of 0.6, though an absorption also has the attraction that these leave out. The error in a change was 1.2 eV, against 2.1 for predicting none. HSE06's thermodynamic levels in two silicate glasses failed against redox potentials in melts: under 80% of pairs were in order, and changes were worse than predicting none. A melt compensates each charge and these cells don't, and the errors follow the defect's charge, by about 1 eV for each unit.", "definitions": "A level is the Fermi level at which two relaxed charges are equal in energy, whatever barrier lies between them. A vertical level keeps the atoms of its first charge, and has no attraction between electron and hole. Each method's edges are its own highest filled and lowest empty levels of the same cell with nothing added. They can be tail states, and they and the film's own traps can lie on the miscoordinated atoms that a fast quench leaves. U is the level at which a charge gains an electron less that at which it loses one. It is given only at sites where every carrier is on or beside the defect, and the spin on the P changes in both steps with no bond between anions made or broken, so its mean needn't be the difference of the mean levels. A carrier counts as spread if under about half of it lies in a sphere of 15 atoms' volume. So small a cell can't hold a shallow, hydrogen-like state. A state with no unpaired electron is spin-restricted. Each method has its own state of each charge, which is the lowest that it found, except that one with a spread carrier has to be 0.7 eV lower to count, and one with a carrier trapped elsewhere 0.5 eV. Charges that weren't tried can be lower, as the film itself can trap further carriers. A bond is any contact within 0.45 Å of the covalent radii's sum that no third atom bridges at over 80°. Formation energies have the Fermi level at the method's own valence edge, and exchange atoms with black P and bcc Ta. They leave out what the glass itself gained, where undoing the defect shows a gain. If the P held all the change, its formal valence would be the charge plus 5. An atom's spin or share is that in its Voronoi cell.", "charges_tried": ["+1", "0", "−1", "−2"], "site": "6 of 6", "place_angstrom": [8.26, 5.8, 9.72], "bonds_of_the_Ta_that_was_there_in_r2scan": "O at 1.91, O at 1.92, O at 1.92, O at 2.00, O at 2.04, O at 2.14 Å", "the_host_cells_atoms_by_number_of_bonds_in_r2scan": {"O": {"2": 54, "3": 21}, "Ta": {"4": 1, "5": 9, "6": 18, "7": 2}}, "structure_before_relaxing_made_from_the_r2scan_host": {"lattice_angstrom": [[11.771, -0.259, -0.158], [-0.258, 11.714, 0.072], [-0.147, 0.063, 10.835]], "positions_angstrom": {"O1": [6.88, 5.65, 2.78], "O2": [3.8, 0.93, 8.19], "O3": [10.75, 1.14, 3.87], "O4": [6.19, 8.53, 7.12], "O5": [8.62, 11.17, 3.33], "O6": [0.07, 5.25, 7.31], "O7": [11.25, 5.93, 4.68], "O8": [5.7, 2.17, 9.89], "O9": [7.59, 6.25, 7.73], "O10": [4.79, 5.9, 7.98], "O11": [0.36, 3.97, 9.86], "O12": [8.88, 4.71, 0.42], "O13": [8.34, 9.63, 6.53], "O14": [4.68, 4.22, 3.54], "O15": [10.03, 8.7, 3.91], "O16": [6.92, 3.32, 1.42], "O17": [3.72, 3.0, 0.75], "O18": [0.02, 7.33, 10.18], "O19": [7.99, 8.76, 2.0], "O20": [2.47, 4.02, 6.28], "O21": [2.38, 10.32, 9.46], "O22": [5.54, 10.63, 3.24], "O23": [1.29, 1.76, 7.26], "O24": [2.24, 11.01, 6.67], "O25": [1.93, 5.25, 3.95], "O26": [4.18, 1.75, 5.39], "O27": [5.2, 10.63, 8.81], "O28": [0.22, 9.36, 5.98], "O29": [8.71, 3.28, 3.51], "O30": [5.91, 9.42, 0.52], "O31": [2.63, 3.12, 8.89], "O32": [11.24, 0.87, 9.79], "O33": [4.19, 6.58, 5.5], "O34": [7.0, 7.18, 4.82], "O35": [10.67, 11.43, 1.7], "O36": [6.95, 1.12, 4.34], "O37": [3.32, 9.97, 1.47], "O38": [2.08, 2.46, 3.25], "O39": [4.24, 0.28, 0.14], "O40": [1.94, 1.11, 10.06], "O41": [7.75, 3.27, 7.35], "O42": [1.88, 0.48, 1.67], "O43": [-0.07, 3.37, 5.35], "O44": [5.27, 11.01, 6.23], "O45": [9.28, 1.61, 5.73], "O46": [8.77, 1.92, 9.84], "O47": [9.37, 9.86, 0.3], "O48": [9.12, 7.62, 10.1], "O49": [10.74, 8.2, 1.55], "O50": [4.25, 6.86, 3.08], "O51": [7.81, 0.35, 7.66], "O52": [9.7, 5.87, 2.59], "O53": [6.9, 6.97, 10.6], "O54": [10.74, 9.3, 8.57], "O55": [1.86, 6.74, 6.01], "O56": [1.03, 7.52, 3.08], "O57": [8.87, 1.57, 1.63], "O58": [0.51, 10.06, 0.28], "O59": [6.21, 4.84, 5.71], "O60": [0.43, 10.75, 3.52], "O61": [9.99, 5.4, 8.98], "O62": [2.64, 8.86, 4.65], "O63": [4.86, 3.24, 7.58], "O64": [4.79, 1.31, 2.74], "O65": [1.16, 0.84, 4.98], "O66": [9.68, 7.58, 6.49], "O67": [11.65, 2.16, 1.5], "O68": [6.76, 0.35, 0.83], "O69": [10.55, 11.29, 6.5], "O70": [6.91, 4.48, 9.39], "O71": [3.49, 8.67, 7.61], "O72": [2.02, 6.32, 8.67], "O73": [3.15, 11.3, 4.21], "O74": [10.78, 2.15, 7.67], "O75": [7.52, 9.66, 9.23], "Ta76": [7.51, 8.73, 10.9], "Ta77": [8.28, 4.61, 2.24], "Ta78": [7.33, 2.0, 0.21], "Ta79": [5.55, 5.86, 4.2], "Ta80": [9.51, 9.79, 2.37], "Ta81": [8.82, 1.89, 7.7], "Ta82": [6.67, 10.31, 7.66], "Ta83": [0.74, 2.27, 9.05], "Ta84": [7.74, 7.66, 6.42], "Ta85": [3.79, 2.84, 2.63], "Ta86": [1.61, 10.39, 4.97], "Ta87": [5.14, 0.19, 4.53], "Ta88": [2.67, 7.04, 4.08], "Ta89": [10.46, 1.18, 0.57], "Ta90": [0.7, 1.01, 3.05], "Ta91": [11.39, 1.3, 5.82], "Ta92": [3.27, 2.45, 6.86], "Ta93": [0.82, 4.99, 5.5], "Ta94": [3.26, 6.86, 7.36], "Ta95": [0.15, 5.69, 9.08], "Ta96": [8.71, 1.35, 3.82], "Ta97": [3.45, 10.6, 8.03], "Ta98": [10.39, 9.36, 6.75], "Ta99": [3.81, 2.0, 9.96], "Ta100": [5.1, 10.8, 1.44], "Ta101": [10.8, 8.6, 10.43], "Ta102": [10.94, 7.14, 3.25], "Ta103": [6.14, 4.61, 7.6], "Ta104": [2.13, 10.98, 0.42], "P105": [8.26, 5.8, 9.72]}}, "gap_in_hse06_ev": 4.88, "gap_in_r2scan_ev": 3.79, "levels": [{"charges": "+1/0", "above_valence_edge_in_hse06_ev": 1.3, "below_conduction_edge_in_hse06_ev": 3.57, "above_valence_edge_in_r2scan_ev": 0.57, "notes_on_hse06": ["Here a carrier lies mainly on the film's atoms beyond the defect's first neighbours at charge +1, in a trap that the film has anyway or that the defect made."]}, {"charges": "0/−1", "above_valence_edge_in_hse06_ev": 4.4, "below_conduction_edge_in_hse06_ev": 0.48, "above_valence_edge_in_r2scan_ev": 3.6, "notes_on_hse06": ["Here a carrier lies mainly on the film's atoms beyond the defect's first neighbours at charge −1, in a trap that the film has anyway or that the defect made."]}, {"charges": "−1/−2", "above_valence_edge_in_hse06_ev": 3.59, "below_conduction_edge_in_hse06_ev": 1.29, "above_valence_edge_in_r2scan_ev": 2.74, "notes_on_hse06": ["Here a carrier lies mainly on the film's atoms beyond the defect's first neighbours at charge −1, in a trap that the film has anyway or that the defect made."]}, {"charges": "0/−2", "above_valence_edge_in_hse06_ev": 3.99, "below_conduction_edge_in_hse06_ev": 0.89, "above_valence_edge_in_r2scan_ev": 3.17}], "vertical_levels": [{"from_charge": "−2", "to_charge": "−1", "above_valence_edge_in_hse06_ev": 1.11, "below_conduction_edge_in_hse06_ev": 3.76}], "states_in_hse06": [{"charge": "+1", "unpaired_electrons": 1, "carriers": "some trapped elsewhere in the film", "lowest_of_the_charges_tried_at_fermi_levels": "below 1.30 eV", "formation_energy_in_r2scan_ev": 2.42, "correction_included_in_hse06_ev": -0.1, "bonds_of_the_added_P": "O at 1.51, O at 1.54, O at 1.55, O at 1.60 Å", "atoms_with_most_spin": [{"atom": "O53", "spin": 0.88, "from_the_added_atom_angstrom": 3.0, "bonds": "Ta at 1.92 Å"}, {"atom": "O48", "spin": 0.1, "from_the_added_atom_angstrom": 1.5, "bonds": "P at 1.55, Ta at 2.30, Ta at 2.56 Å"}], "unpaired_electrons_tried_in_either_method": [1], "starts": {"HSE06": 3, "r²SCAN": 13}, "largest_force_ev_per_angstrom": 0.03, "relaxed_positions_of_atoms_that_moved_over_0.15_angstrom": {"O1": [7.05, 5.52, 2.93], "O4": [6.3, 8.47, 7.26], "O5": [8.96, 10.94, 3.89], "O6": [-0.07, 5.39, 6.97], "O7": [11.43, 5.72, 4.14], "O8": [5.71, 2.3, 9.98], "O9": [7.98, 6.29, 7.44], "O10": [4.93, 6.01, 7.95], "O11": [0.41, 4.09, 9.65], "O12": [9.1, 3.23, 0.71], "O15": [10.31, 8.31, 3.02], "O16": [6.74, 3.27, 1.48], "O18": [0.03, 7.56, 9.1], "O19": [7.97, 9.64, 1.93], "O22": [5.36, 10.6, 3.19], "O25": [2.17, 5.2, 3.83], "O26": [4.15, 1.64, 5.56], "O27": [5.12, 10.49, 8.91], "O29": [8.58, 3.12, 3.66], "O30": [5.91, 9.15, 0.56], "O32": [11.18, 1.28, 10.07], "O34": [6.9, 7.47, 4.63], "O35": [10.54, 11.63, 1.62], "O36": [6.93, 0.82, 4.47], "O37": [3.29, 9.87, 1.35], "O41": [7.73, 3.27, 7.54], "O42": [1.69, 0.29, 1.7], "O44": [5.08, 10.9, 6.34], "O46": [8.58, 1.62, 9.79], "O47": [9.72, 9.27, 0.42], "O48": [8.71, 7.37, 9.65], "O49": [11.18, 6.93, 0.61], "O50": [4.37, 6.94, 3.0], "O51": [7.66, 0.34, 7.58], "O52": [9.78, 5.39, 2.19], "O53": [7.46, 6.98, 11.54], "O54": [10.45, 9.41, 8.57], "O55": [1.91, 6.72, 5.84], "O56": [1.26, 7.3, 2.65], "O57": [8.66, 1.15, 1.91], "O58": [0.62, 9.72, 0.3], "O59": [6.32, 5.07, 5.77], "O60": [0.04, 10.76, 3.55], "O61": [9.89, 5.33, 8.87], "O62": [2.36, 8.87, 4.43], "O63": [4.95, 3.37, 7.54], "O64": [4.8, 1.45, 2.99], "O66": [9.64, 7.81, 6.03], "O67": [11.61, 2.35, 1.79], "O68": [6.62, 0.24, 0.76], "O70": [7.36, 5.15, 9.35], "O72": [2.11, 6.09, 8.41], "O75": [7.56, 9.79, 9.4], "Ta76": [7.63, 8.83, 11.06], "Ta77": [8.29, 4.27, 2.27], "Ta78": [7.32, 1.91, 0.34], "Ta79": [5.63, 5.95, 4.1], "Ta80": [9.76, 10.07, 2.48], "Ta82": [6.61, 10.28, 7.83], "Ta84": [7.75, 7.84, 6.19], "Ta86": [1.42, 10.41, 4.92], "Ta87": [5.0, 0.12, 4.6], "Ta88": [2.71, 7.06, 3.92], "Ta89": [10.3, 1.66, 0.74], "Ta93": [0.94, 5.0, 5.29], "Ta94": [3.38, 6.87, 7.2], "Ta95": [0.25, 5.75, 8.69], "Ta96": [8.65, 1.15, 3.96], "Ta98": [10.31, 9.5, 6.75], "Ta100": [5.1, 10.61, 1.38], "Ta101": [10.97, 8.43, 10.23], "Ta102": [11.15, 6.71, 2.53], "P105": [8.54, 6.02, 8.91]}}, {"charge": "0", "unpaired_electrons": 0, "lowest_of_the_charges_tried_at_fermi_levels": "above 1.30 eV and below 3.99 eV", "formation_energy_in_r2scan_ev": 2.99, "bonds_of_the_added_P": "O at 1.51, O at 1.52, O at 1.54, O at 1.62 Å", "unpaired_electrons_tried_in_either_method": [0], "starts": {"HSE06": 1, "r²SCAN": 13}, "largest_force_ev_per_angstrom": 0.019, "relaxed_positions_of_atoms_that_moved_over_0.15_angstrom": {"O1": [7.1, 5.47, 3.03], "O4": [6.36, 8.43, 7.35], "O5": [9.01, 10.98, 3.95], "O6": [-0.02, 5.41, 6.97], "O7": [11.47, 5.72, 4.14], "O8": [5.71, 2.27, 10.0], "O9": [8.07, 6.21, 7.35], "O10": [4.96, 6.01, 7.97], "O11": [0.44, 4.07, 9.67], "O12": [9.11, 3.2, 0.71], "O15": [10.39, 8.29, 3.08], "O16": [6.75, 3.29, 1.48], "O18": [-0.01, 7.51, 9.11], "O19": [7.99, 9.5, 2.22], "O22": [5.32, 10.59, 3.25], "O25": [2.22, 5.21, 3.84], "O26": [4.15, 1.7, 5.54], "O27": [5.16, 10.51, 8.9], "O29": [8.62, 3.12, 3.63], "O30": [5.82, 9.19, 0.68], "O32": [11.17, 1.25, 10.06], "O34": [6.89, 7.46, 4.67], "O35": [10.51, 11.61, 1.62], "O36": [6.92, 0.84, 4.47], "O37": [3.2, 9.88, 1.37], "O41": [7.71, 3.22, 7.58], "O42": [1.64, 0.3, 1.65], "O43": [0.08, 3.38, 5.35], "O44": [4.96, 10.91, 6.3], "O46": [8.57, 1.58, 9.82], "O47": [9.68, 9.23, 0.54], "O48": [8.96, 7.35, 9.46], "O49": [11.22, 6.93, 0.61], "O50": [4.41, 6.94, 3.02], "O52": [9.84, 5.37, 2.19], "O53": [7.48, 7.03, 11.66], "O54": [10.51, 9.45, 8.54], "O55": [1.93, 6.75, 5.84], "O56": [1.31, 7.3, 2.66], "O57": [8.64, 1.13, 1.92], "O58": [0.52, 9.73, 0.19], "O59": [6.31, 5.03, 5.79], "O60": [0.04, 10.77, 3.55], "O61": [9.94, 5.18, 8.8], "O62": [2.41, 8.89, 4.43], "O63": [4.97, 3.38, 7.58], "O64": [4.78, 1.44, 2.93], "O66": [9.66, 7.83, 5.99], "O67": [11.61, 2.33, 1.74], "O68": [6.58, 0.24, 0.81], "O70": [7.43, 5.2, 9.32], "O72": [2.15, 6.1, 8.44], "O73": [3.0, 11.34, 4.18], "O75": [7.61, 9.68, 9.54], "Ta76": [7.55, 8.73, 11.35], "Ta77": [8.32, 4.28, 2.26], "Ta78": [7.31, 1.9, 0.37], "Ta80": [9.79, 10.03, 2.54], "Ta81": [8.76, 1.77, 7.81], "Ta82": [6.76, 10.18, 8.03], "Ta84": [7.78, 7.82, 6.21], "Ta86": [1.44, 10.43, 4.92], "Ta87": [4.99, 0.14, 4.61], "Ta88": [2.75, 7.09, 3.93], "Ta89": [10.28, 1.61, 0.72], "Ta92": [3.33, 2.56, 6.98], "Ta93": [0.98, 5.01, 5.3], "Ta94": [3.4, 6.87, 7.21], "Ta95": [0.28, 5.73, 8.71], "Ta96": [8.65, 1.14, 3.96], "Ta98": [10.34, 9.51, 6.72], "Ta100": [5.0, 10.64, 1.44], "Ta101": [10.82, 8.39, 10.19], "Ta102": [11.2, 6.7, 2.53], "Ta103": [6.29, 4.7, 7.59], "Ta104": [2.02, 10.9, 0.33], "P105": [8.66, 5.99, 8.84]}}, {"charge": "−1", "unpaired_electrons": 1, "carriers": "some trapped elsewhere in the film", "formation_energy_in_r2scan_ev": 6.59, "correction_included_in_hse06_ev": 0.24, "bonds_of_the_added_P": "O at 1.51, O at 1.52, O at 1.54, O at 1.62 Å", "atoms_with_most_spin": [{"atom": "Ta78", "spin": 0.32, "from_the_added_atom_angstrom": 4.9, "bonds": "O at 1.89, O at 1.90, O at 1.99, O at 2.11, O at 2.12, O at 2.18 Å"}, {"atom": "Ta89", "spin": 0.28, "from_the_added_atom_angstrom": 5.3, "bonds": "O at 1.90, O at 1.91, O at 1.92, O at 2.01, O at 2.14, O at 2.24 Å"}], "other_minima": [{"uncorrected_energy_over_this_in_hse06_ev": 0.83, "unpaired_electrons": 1, "carriers": "on or beside the defect"}, {"uncorrected_energy_over_this_in_hse06_ev": 1.6, "unpaired_electrons": 1, "carriers": "on or beside the defect"}], "unpaired_electrons_tried_in_either_method": [1], "starts": {"HSE06": 3, "r²SCAN": 23}, "largest_force_ev_per_angstrom": 0.022, "relaxed_positions_of_atoms_that_moved_over_0.15_angstrom": {"O1": [7.12, 5.51, 3.05], "O4": [6.35, 8.45, 7.35], "O5": [8.95, 10.92, 3.97], "O6": [-0.03, 5.35, 6.94], "O7": [11.48, 5.66, 4.07], "O8": [5.72, 2.27, 10.02], "O9": [8.04, 6.22, 7.34], "O10": [4.92, 6.02, 7.96], "O11": [0.45, 4.11, 9.69], "O12": [9.07, 3.18, 0.77], "O13": [8.27, 9.75, 6.61], "O15": [10.44, 8.24, 3.05], "O16": [6.72, 3.32, 1.53], "O18": [-0.09, 7.52, 9.0], "O19": [7.94, 9.36, 2.23], "O22": [5.3, 10.61, 3.25], "O24": [2.15, 10.9, 6.61], "O25": [2.25, 5.22, 3.84], "O26": [4.13, 1.7, 5.55], "O27": [5.13, 10.51, 8.91], "O29": [8.63, 3.16, 3.74], "O30": [5.77, 9.19, 0.67], "O32": [11.23, 1.26, 10.07], "O33": [4.25, 6.71, 5.43], "O34": [6.87, 7.51, 4.68], "O35": [10.11, 11.41, 1.38], "O36": [6.89, 0.83, 4.58], "O37": [3.15, 9.93, 1.38], "O39": [4.11, 0.26, 0.25], "O41": [7.68, 3.25, 7.55], "O42": [1.5, 0.33, 1.61], "O43": [0.12, 3.35, 5.28], "O44": [4.93, 10.9, 6.31], "O45": [9.28, 1.66, 5.88], "O46": [8.63, 1.62, 9.78], "O47": [9.63, 9.0, 0.54], "O48": [8.93, 7.32, 9.45], "O49": [11.33, 6.85, 0.53], "O50": [4.4, 6.98, 3.01], "O52": [9.76, 5.42, 2.13], "O53": [7.28, 6.96, 11.55], "O54": [10.48, 9.47, 8.57], "O55": [1.9, 6.76, 5.82], "O56": [1.32, 7.26, 2.62], "O57": [8.48, 1.2, 2.12], "O58": [0.5, 9.73, 0.18], "O59": [6.28, 5.06, 5.78], "O60": [-0.02, 10.85, 3.51], "O61": [9.9, 5.15, 8.76], "O62": [2.35, 8.92, 4.39], "O63": [4.96, 3.38, 7.57], "O64": [4.8, 1.46, 2.94], "O66": [9.64, 7.85, 6.0], "O67": [11.45, 2.17, 1.79], "O68": [6.6, 0.18, 0.78], "O70": [7.4, 5.19, 9.3], "O72": [2.1, 6.12, 8.42], "O73": [2.97, 11.36, 4.17], "O75": [7.57, 9.69, 9.55], "Ta76": [7.48, 8.66, 11.31], "Ta77": [8.3, 4.23, 2.31], "Ta78": [7.35, 1.88, 0.46], "Ta79": [5.64, 5.97, 4.11], "Ta80": [9.7, 9.97, 2.56], "Ta82": [6.73, 10.22, 8.04], "Ta84": [7.76, 7.85, 6.23], "Ta86": [1.39, 10.47, 4.88], "Ta87": [4.99, 0.15, 4.62], "Ta88": [2.73, 7.11, 3.91], "Ta89": [10.12, 1.47, 0.62], "Ta90": [0.64, 1.2, 3.05], "Ta92": [3.31, 2.56, 6.98], "Ta93": [0.99, 5.0, 5.26], "Ta94": [3.37, 6.88, 7.19], "Ta95": [0.24, 5.73, 8.67], "Ta96": [8.64, 1.13, 4.01], "Ta98": [10.32, 9.53, 6.75], "Ta100": [4.99, 10.66, 1.43], "Ta101": [10.82, 8.36, 10.19], "Ta102": [11.19, 6.66, 2.46], "Ta103": [6.26, 4.71, 7.58], "Ta104": [1.98, 10.94, 0.33], "P105": [8.63, 5.98, 8.82]}}, {"charge": "−2", "unpaired_electrons": 0, "carriers": "on or beside the defect", "lowest_of_the_charges_tried_at_fermi_levels": "above 3.99 eV", "formation_energy_in_r2scan_ev": 9.33, "correction_included_in_hse06_ev": 0.4, "bonds_of_the_added_P": "O at 1.56, O at 1.57, O at 1.63, Ta at 2.68 Å", "other_minima": [{"uncorrected_energy_over_this_in_hse06_ev": 0.27, "unpaired_electrons": 0}], "unpaired_electrons_tried_in_either_method": [0, 2], "starts": {"HSE06": 2, "r²SCAN": 31}, "largest_force_ev_per_angstrom": 0.012, "relaxed_positions_of_atoms_that_moved_over_0.15_angstrom": {"O1": [7.07, 5.32, 3.11], "O3": [10.72, 1.32, 3.9], "O4": [6.29, 8.56, 7.31], "O5": [8.97, 11.05, 3.87], "O6": [-0.12, 5.39, 7.14], "O7": [11.42, 5.81, 4.33], "O9": [7.71, 6.25, 7.06], "O10": [4.95, 6.01, 8.03], "O11": [0.49, 3.99, 9.73], "O12": [9.22, 3.22, 0.66], "O13": [8.29, 9.78, 6.72], "O15": [10.38, 8.33, 3.19], "O16": [6.81, 3.46, 1.17], "O18": [0.02, 7.51, 9.25], "O19": [8.03, 9.32, 2.24], "O22": [5.32, 10.62, 3.19], "O25": [2.11, 5.25, 3.95], "O28": [0.13, 9.48, 5.99], "O29": [8.51, 3.16, 3.3], "O30": [5.96, 9.08, 0.68], "O32": [11.18, 1.17, 10.01], "O34": [6.77, 7.43, 4.65], "O35": [10.58, 11.65, 1.65], "O36": [6.9, 0.94, 4.39], "O37": [3.29, 9.82, 1.3], "O41": [7.7, 3.27, 7.59], "O42": [1.72, 0.28, 1.67], "O44": [4.88, 10.97, 6.24], "O46": [8.58, 1.62, 9.77], "O47": [9.69, 9.3, 0.59], "O48": [8.89, 7.31, 10.0], "O49": [11.27, 7.0, 0.77], "O52": [9.92, 5.38, 2.27], "O53": [7.46, 6.78, 12.02], "O54": [10.45, 9.34, 8.58], "O56": [1.3, 7.36, 2.79], "O57": [8.67, 1.09, 1.77], "O58": [0.55, 9.77, 0.21], "O60": [0.05, 10.75, 3.54], "O61": [10.0, 5.21, 9.29], "O62": [2.46, 8.91, 4.53], "O63": [4.99, 3.44, 7.61], "O64": [4.78, 1.46, 2.87], "O66": [9.59, 7.9, 5.94], "O67": [11.68, 2.33, 1.69], "O68": [6.6, 0.23, 0.79], "O70": [7.43, 5.27, 9.33], "O72": [2.1, 6.09, 8.56], "O73": [2.99, 11.38, 4.18], "O75": [7.62, 9.59, 9.67], "Ta76": [7.66, 8.51, 11.42], "Ta77": [8.27, 4.77, 1.71], "Ta78": [7.39, 1.9, 0.33], "Ta80": [9.8, 10.08, 2.59], "Ta82": [6.85, 10.18, 8.14], "Ta84": [7.69, 7.85, 6.18], "Ta86": [1.47, 10.45, 4.93], "Ta89": [10.33, 1.63, 0.69], "Ta92": [3.45, 2.63, 7.0], "Ta95": [0.21, 5.7, 8.86], "Ta97": [3.52, 10.62, 7.87], "Ta98": [10.3, 9.51, 6.75], "Ta100": [5.1, 10.58, 1.37], "Ta101": [10.84, 8.39, 10.29], "Ta102": [11.23, 6.76, 2.7], "Ta103": [6.42, 4.85, 7.59], "P105": [8.74, 5.69, 10.08]}}]}